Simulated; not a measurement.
{"formula": "Mo5Ge3", "space_group": "P6_3/mcm", "property": "relaxed structure and ground state", "method": {"name": "rev-vdW-DF2", "program": "VASP 6.6.1", "in_general": "The crystal is relaxed with density functional theory in VASP, a plane-wave PAW code, using rev-vdW-DF2, a nonlocal van der Waals functional, with spin. DFT starts from a learned potential's guess (PET-MAD or PET-OMat) where that lies near the starting structure, and from the starting structure too where the guess goes far. A few collinear magnetic orders are tried wherever a moment survives, and the relaxation keeps the starting symmetry unless such an order lowers it. All this is at 0 K, for perfectly ordered crystals, without zero-point energy, spin–orbit coupling or a Hubbard U. VASP gives the energies, forces and stresses, and our own optimiser moves the atoms and the cell, with the stress corrected for the finite cutoff."}, "values": {"volume_Å3_per_atom": 15.26, "density_g_per_cm3": 9.49, "formation_energy_eV_per_atom": -0.005, "band_gap_eV": 0.0, "magnetic_order": "none"}, "structure": {"cell": {"a": 7.421, "c": 5.12}, "sites": [["Mo", "4d", "1/3", "2/3", 0], ["Mo", "6g", 0.231, 0, 0.25], ["Ge", "6g", 0.6057, 0, 0.25]], "relaxed_in": "rev-vdW-DF2", "starting_structure": "a calculated one from the Materials Project", "before_relaxation": {"space_group": "P6_3/mcm", "cell": {"a": 7.478, "c": 5.129}, "sites": [["Mo", "4d", "1/3", "2/3", 0], ["Mo", "6g", 0.2328, 0, 0.25], ["Ge", "6g", 0.6074, 0, 0.25]]}}, "notes_on_the_results": {"notes": ["Relaxed Mo₅Ge₃: space group P6_3/mcm, 16 atoms in the primitive cell, 15.26 Å³ per atom, 9.49 g/cm³", "Neighbours: Mo1 has 8 Mo (2 at 2.56 and 6 at 3.20 Å) and 6 Ge at 2.62 Å. Mo2 has 5 Ge (2 at 2.55, 1 at 2.78 and 2 at 2.83 Å) and 10 Mo (2 at 2.97, 4 at 3.08 and 4 at 3.20 Å). Ge has 9 Mo at 2.55 to 2.83 Å and 2 Ge at 3.00 Å.", "Formation energy: −0.005 eV per atom, from bcc Mo (space group Im-3m) and Ge (space group Fd-3m).", "Magnetism: no moments. No lower state came from starting with parallel or opposed spins.", "Band gap (rev-vdW-DF2): none, so it is a metal. The density of states at the Fermi level, averaged over about 0.1 eV, is 0.89 per eV per atom."]}, "run_times": {"this_calculation": ["The learned potential PET-MAD, first guess at the structure, which DFT may not use (16 atoms): 16 s on 4 vCPUs (Intel Xeon).", "VASP, rev-vdW-DF2 single point, 10 runs (16 atoms): from 78 s (150 k-points, light settings) to 4.5 min (150 k-points, spin-polarised, light settings) on 32 vCPUs, summing to 27 min.", "The learned potential PET-OMat, finite-difference Hessian to precondition DFT's relaxation, 2 runs (16 atoms): 17 s each on 4 vCPUs (AMD EPYC).", "VASP, rev-vdW-DF2 relaxation, 2 runs (16 atoms, 3 steps): 3.5 min (96 k-points) and 6.2 min (216 k-points) on 32 vCPUs (AMD EPYC).", "VASP, rev-vdW-DF2 single point with band energies (16 atoms, 216 k-points, bands at 72 k-points): 5.2 min on 32 vCPUs (AMD EPYC).", "Together these used 22 vCPU-hours."]}}